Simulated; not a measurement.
{"formula": "Cs2SnSeS2", "space_group": "C2/m", "property": "electric field gradients and quadrupole couplings", "method": {"name": "r²SCAN+rVV10", "program": "dft", "known_error": "In our tests on 74 crystals, 83 quadrupole couplings of various elements lay typically 10% from the measured ones, and within 25% four times in five, though small ones can be far off."}, "notes": ["The gradients are for atoms at rest. Vzz is the tensor's principal value of largest size. A coupling is the size of eQVzz/h, for the isotope's tabulated quadrupole moment Q (Stone, IAEA, INDC(NDS)-0833, 2021). A site's number counts its element's sites in the structure's order.", "Spin–orbit coupling is left out, which can move the gradients at and beside Sn. In our tests it moved some heavy elements' by next to nothing, and Bi's in Bi₂Se₃ by over half.", "The remaining notes are on the crystal's structure and ground state.", "The gap in r²SCAN+rVV10 is typically 20 to 30% too narrow, by our tests."], "caution": "Some of these results are doubtful; see the notes after them.", "values": {"sites": {"Cs1": {"Vzz_1e21_V_per_m2": 6.04, "asymmetry": 0.03, "isotope": "133Cs", "quadrupole_coupling_size_MHz": 0.501, "highest_NQR_line_MHz": 0.107}, "Cs2": {"Vzz_1e21_V_per_m2": 5.25, "asymmetry": 0.37, "isotope": "133Cs", "quadrupole_coupling_size_MHz": 0.435, "highest_NQR_line_MHz": 0.092}, "Sn": {"Vzz_1e21_V_per_m2": -14.2, "asymmetry": 0.87}, "Se": {"Vzz_1e21_V_per_m2": 39.5, "asymmetry": 0.06}, "S1": {"Vzz_1e21_V_per_m2": -12.7, "asymmetry": 0.47, "Vzz_axis": "at 90° to its shortest bond (to Sn)", "isotope": "33S", "quadrupole_coupling_size_MHz": 21.4, "highest_NQR_line_MHz": 11.1}, "S2": {"Vzz_1e21_V_per_m2": 15.7, "asymmetry": 0.15, "Vzz_axis": "towards a neighbouring Sn", "isotope": "33S", "quadrupole_coupling_size_MHz": 26.4, "highest_NQR_line_MHz": 13.3}}}, "structure": {"cell": {"a": 14.283, "b": 7.308, "c": 10.317, "beta": 125.07}, "sites": [["Cs", "4i", 0.0768, 0, 0.3593], ["Cs", "4i", 0.2932, 0, 0.1697], ["Sn", "4i", 0.38, 0, 0.8115], ["Se", "4i", 0.3914, 0, 0.582], ["S", "4g", 0, 0.2516, 0], ["S", "4i", 0.201, 0, 0.7705]], "relaxed_in": "r²SCAN+rVV10", "starting_structure": "a calculated one from the Open Quantum Materials Database"}, "ground_state": {"method": "r²SCAN+rVV10", "program": "dft", "energy_above_hull_meV_per_atom": 0, "magnetic_order": "none"}, "notes_on_the_results": {"notes": ["By Löwdin's projections, S1's p orbital along the axis of Vzz holds 1.79 electrons, and the two across it 1.44 each on average; S2's p orbital along the axis of Vzz holds 1.30 electrons, and the two across it 1.71 each on average. These counts move charge from anions to cations, so they compare only between sites with like neighbours, and to about 0.03 electron. In our tests such counts followed large changes of a gradient, but not always those of about 10%.", "Where the asymmetry is near 1, Vzz's sign and axis say little.", "The remaining notes are on the crystal's structure and ground state.", "The crystal's relaxation began in space group P-1 with 12 atoms in the primitive cell, and ended within 0.03 Å of the higher symmetry of space group C2/m."]}, "run_times": {"this_property": ["r²SCAN+rVV10 single point with electric field gradients (12 atoms, 100 k-points): 18 s on 16 vCPUs (Intel Xeon).", "r²SCAN+rVV10 single point (12 atoms, 100 k-points): 24 s on 16 vCPUs (Intel Xeon).", "Together these used 11 vCPU-minutes."]}}